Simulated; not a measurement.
{"title": "The resistivity that dilute Nb adds to Rh", "method": "Plane-wave PAW DFT in our DFT code, at 570 eV with a Fermi–Dirac smearing of 0.1 eV. In a small cell of 64 sites, r²SCAN relaxed each defect from one or more shaken starts with no symmetry, and the lowest end was searched for lower electronic and magnetic states in each functional but LAK, which is run without spin, and only where r²SCAN finds no moment. A moment that gains under 0.01 eV is dropped. That form, and up to two within 0.2 eV of it, were then relaxed with their symmetry held in a large cell of 216 sites at the crystal's own lattice, which chose between them. The resistivity is that of a lone defect in the infinite metal, to all orders in the large cell's self-consistent potential (on 4×4×4 k-points), and is averaged over its equivalent sites and orientations. One at.% is one defect for each 100 of the crystal's atoms. PBEsol, RPBE and LAK take the same structure, scaled to their own volume of the crystal. It's the cold, dilute limit, with no phonons, clusters or Kondo effect, and with no spin–orbit coupling unless that is named.", "our tests": "In our r²SCAN tests on about ten symmetric defects in six good metals, a denser mesh or a smearing of 0.04 eV changed the resistivity by at most 2%, and a cell of half the size by at most 4% (or 5% for one very weak scatterer). On 28 impurities' places, about twice as many fresh starts of the same kinds found nothing lower by more than about 0.01 eV, but other kinds of start often did. The functionals' spread is no bound on the error. Where H, B, C, N, O, F, P, S, Cl or Ar stands for a host atom, it was also searched from farther off that site. That found a lower form or pair at about one site in five, as their records say. Other guests had that search only in a few roomy hosts. About 600 of the searched sites also had a wider search in VASP, which led to a still lower form or pair at about 4% of them, so some of the rest probably have one too.", "lab check": "This method passed its lab check on elemental metals. The main method differed from the measured residual resistivities of 67 solutes and vacancies, in 12 elemental metals, by 30% on average, where our limit for passing is 35%. The 6 vacancies were off by a factor of 1.6 on average (5 too high), and the 12 solutes in cobalt by a factor of 1.6 on average (11 too low). The worst was a magnetic solute, too low by a factor of 4.9 in r²SCAN, but within a quarter in three other functionals. The main method differed from 6 less certain values, among them Ru's only two, by a factor of 2.3 on average. We found no measurement for Rh, Ir or a compound.", "host": {"formula": "Rh", "structure": "fcc", "space group": "Fm-3m (225)", "a, b and c in r²SCAN, Å": [3.802, 3.802, 3.802]}, "defects": [{"defect": "Nb on the Rh site", "the added resistivity in the dilute limit, in µΩ·cm per at.%, as a mean over directions": {"r²SCAN": 2.39, "PBEsol": 2.31, "RPBE": 2.37, "LAK": 2.57}, "the methods' range, as % of their mean": 11, "that resistivity from the small cell, in r²SCAN": {"relaxed": 2.31, "with the host's atoms left on their sites": 2.3}, "the relaxed defect, in r²SCAN": {"nearest atoms' distances from it, Å (and those of their sites in the perfect crystal)": ["12 Rh at 2.69 (2.69)"], "largest move of a host atom, Å": 0.03, "swelling of the crystal at a fixed number of sites, Å³, from the stress": 3.6, "Bader charge, e": 1.52}, "search": {"starts": 1}}], "series": ["The resistivity of Nb in place of an atom in conductors for wiring", "The resistivity of foreign atoms on the Rh site of Rh"], "structures, in r²SCAN": {"crystal": {"primitive vectors, Å": [[0.0, 1.9011, 1.9011], [1.9011, 0.0, 1.9011], [1.9011, 1.9011, 0.0]], "atoms, Å": ["Rh 0 0 0"], "supercell, in primitive vectors": [[6, 0, 0], [0, 6, 0], [0, 0, 6]]}, "Nb on the Rh site": {"place in the crystal, Å": [0.0, 0.0, 0.0], "nearest atoms, from there": ["Nb 0 0 0", "Rh 1.903 1.903 0", "Rh -1.903 -1.903 0", "Rh 1.903 0 1.903", "Rh 0 -1.903 1.903", "Rh -1.903 0 -1.903", "Rh 0 1.903 -1.903", "Rh 0 1.903 1.903", "Rh -1.903 0 1.903", "Rh -1.903 1.903 0", "Rh 0 -1.903 -1.903", "Rh 1.903 0 -1.903", "Rh 1.903 -1.903 0", "Rh 0 0 3.799", "Rh 0 3.799 0", "Rh -3.799 0 0", "Rh 3.799 0 0", "Rh 0 -3.799 0", "Rh 0 0 -3.799"]}}, "run_times": ["r²SCAN relaxation of the perfect crystal in our DFT code (1 atoms): 4 s on 8 vCPUs (AMD EPYC).", "r²SCAN relaxations from several starts, without symmetry, in our DFT code (64 atoms): 1,216 s on 16 vCPUs (AMD EPYC).", "r²SCAN search for lower electronic states in our DFT code (64 atoms): 828 s on 16 vCPUs (AMD EPYC).", "PBEsol stresses of the perfect crystal, for its volume, in our DFT code (1 atoms): 6 s on 8 vCPUs (AMD EPYC).", "PBEsol search for lower electronic states in our DFT code (64 atoms): 163 s on 16 vCPUs (AMD EPYC).", "RPBE stresses of the perfect crystal, for its volume, in our DFT code (1 atoms): 6 s on 8 vCPUs (AMD EPYC).", "RPBE search for lower electronic states in our DFT code (64 atoms): 144 s on 16 vCPUs (AMD EPYC).", "r²SCAN relaxation in our DFT code (216 atoms): 113 s on 16 vCPUs (AMD EPYC).", "r²SCAN residual resistivity in our DFT code, 3 runs (64 to 216 atoms): 36 to 326 s each on 16 vCPUs (AMD EPYC).", "PBEsol residual resistivity in our DFT code (216 atoms): 241 s on 16 vCPUs (AMD EPYC).", "RPBE residual resistivity in our DFT code (216 atoms): 306 s on 16 vCPUs (AMD EPYC).", "LAK stresses of the perfect crystal, for its volume, in our DFT code (1 atoms): 7 s on 8 vCPUs (AMD EPYC).", "LAK residual resistivity in our DFT code (216 atoms): 390 s on 16 vCPUs (AMD EPYC).", "r²SCAN single point on the perfect supercell in our DFT code, 2 runs (64 to 216 atoms): 8 to 53 s each on 16 vCPUs (AMD EPYC).", "PBEsol single point on the perfect supercell in our DFT code (216 atoms): 42 s on 16 vCPUs (AMD EPYC).", "RPBE single point on the perfect supercell in our DFT code (216 atoms): 40 s on 16 vCPUs (AMD EPYC).", "r²SCAN stresses of the perfect crystal, for its volume, in our DFT code (1 atoms): 9 s on 8 vCPUs (AMD EPYC)."]}